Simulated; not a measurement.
{"formula": "KSnI2Br", "space_group": "P2_1/m", "property": "Bader charges", "method": {"name": "r²SCAN+rVV10, with Bader's analysis of the density", "program": "our DFT code", "known_error": "In our tests on over 100 crystals, our DFT code's and VASP's mean charges of an element differed by 0.01 e in the median, and by about 0.3 e at most, in perchlorates, where our DFT code's match a calculation with all the electrons."}, "notes": ["A Bader charge is not an oxidation state: in a salt it's usually smaller, and in an alloy it also counts how the atoms share the space.", "Our own script averages the atoms' charges, and gives any maximum of the density on a bond between two like atoms of a non-metal or metalloid to those atoms.", "The values leave out spin–orbit coupling.", "The remaining notes are on the crystal's structure and ground state.", "The gap of a halide in r²SCAN+rVV10 is typically 25 to 35% too narrow, by our tests."], "structure": {"cell": {"a": 5.947, "b": 8.598, "c": 8.525, "beta": 109.34}, "sites": [["K", "2e", 0.1816, 0.25, 0.3511], ["Sn", "2e", 0.4815, 0.25, 0.9567], ["I", "4f", 0.3435, 0.508, 0.7008], ["Br", "2e", 0.9325, 0.25, 0.9494]], "relaxed_in": "r²SCAN+rVV10", "starting_structure": "a calculated one, made by putting other elements into a structure from the Materials Project or the Crystallography Open Database and relaxing it with the learned potential PET-OMat"}, "values": {"mean_charges_e": {"K": 0.85, "Sn": 1.03, "I": -0.61, "Br": -0.66}, "mean_basin_volumes_Å3": {"K": 23.3, "Sn": 25.7, "I": 52.9, "Br": 43.1}}, "ground_state": {"method": "r²SCAN+rVV10", "program": "our DFT code", "energy_above_hull_meV_per_atom": 44, "magnetic_order": "none"}, "notes_on_the_results": {"notes": ["The basins leave out 4% of the cell, where the density is under 0.001 electrons per bohr³."]}, "run_times": {"this_property": ["Our DFT code, r²SCAN+rVV10 single point with Bader charges (10 atoms, 108 k-points): 17 s on 16 vCPUs (Intel Xeon)."]}}